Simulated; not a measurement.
{"formula": "Sr6Sc2Al4O15", "space_group": "C2", "property": "surface energy and band edges", "of": {"face": "(1 0 0)", "terminations": ["O, with O at 0.27 Å and Al at 0.95 Å beneath it as cut", "O, with O at 0.91 Å and SrScO at 1.26 Å beneath it as cut"]}, "method": {"name": "r²SCAN on a slab, with HSE06 for the band edges that are marked so", "program": "dft", "known_error": "In our tests on ten faces, ionisation energies were on average 0.4 eV off in HSE06 and 0.8 in r²SCAN, and up to 1.1 and 1.7 too low (MgO), and seven faces' affinities 0.3 and 0.4 eV off on average, and up to 0.9 and 1.2; the surface energy is untested."}, "notes": ["The band edges are the crystal's own, and leave out the face's states in the gap, which either side may hold.", "The cut breaks 18.8 Sr–O (2.35 to 3.12 Å), 2.4 Al–O (1.77 Å) and 2.4 Sc–O (2.11 Å) bonds per nm², for the two new faces together.", "The slab's two sides differ, so its energy and stress are their means, and any pair of numbers is in the order of the terminations.", "The slab is bare and stoichiometric. A learned potential (PET-OMat) chose its cut and starting positions, from which r²SCAN relaxed it, with its middle held. A reconstruction may have been missed.", "The remaining notes are on the crystal's structure and ground state.", "The gap in r²SCAN is typically 20 to 30% too narrow, by our tests."], "caution": "Some of these results are doubtful; see the notes after them.", "values": {"mean_surface_energy_J_per_m2": 1.31, "ionisation_energy_eV": [6.73, 6.3], "electron_affinity_eV": [1.92, 1.49], "ionisation_energy_hse06_eV": [7.47, 7.03], "electron_affinity_hse06_eV": [1.69, 1.25], "filled_surface_states_above_valence_top_eV": 0.97, "empty_surface_states_below_conduction_bottom_eV": 0.42, "mean_tensile_surface_stress_averaged_over_directions_N_per_m": 0.6, "outer_atoms_move_out_from_slab_middle_A": [{"O": -0.24}, {"O": -0.33}]}, "structure": {"cell": {"a": 17.215, "b": 5.626, "c": 7.559, "beta": 91.33}, "sites": [["Sr", "2a", 0, 0, 0], ["Sr", "2b", 0, 0.9401, 0.5], ["Sr", "4c", 0.1621, 0.5464, 0.9722], ["Sr", "4c", 0.1736, 0.5268, 0.4983], ["Sc", "4c", 0.1583, 0.0263, 0.2489], ["Al", "4c", 0.0153, 0.5007, 0.2283], ["Al", "4c", 0.1923, 0.0352, 0.7552], ["O", "2a", 0, 0.4846, 0], ["O", "4c", 0.0549, 0.2225, 0.2779], ["O", "4c", 0.0707, 0.6064, 0.6894], ["O", "4c", 0.0874, 0.7222, 0.2537], ["O", "4c", 0.1401, 0.03, 0.9535], ["O", "4c", 0.1616, 0.0296, 0.5303], ["O", "4c", 0.2383, 0.3012, 0.2278], ["O", "4c", 0.2472, 0.3006, 0.7664]], "relaxed_in": "r²SCAN", "starting_structure": "a guess, made by putting other elements into another crystal's structure, and relaxing or resizing it with learned potentials", "slab": {"atoms": 81, "thickness_A": 25.8, "surface_cell": {"a": 5.63, "b": 7.56, "gamma": 90.0}}}, "ground_state": {"method": "r²SCAN", "program": "dft", "energy_above_hull_meV_per_atom": 0, "magnetic_order": "none"}, "notes_on_the_results": {"notes": ["Those differ slightly, which adds to the error of any difference between the runs, and can by itself fail a check.", "Another cut of this face gives 1.27 J/m², as the mean of its two sides."]}, "run_times": {"this_property": ["The learned potential PET-OMat, first guess at the structure, which DFT may not use (27 atoms): 11 s on 4 vCPUs (Intel Xeon).", "The learned potential PET-OMat, screening and relaxations of candidate slabs, 3 runs (at most 128 atoms): from 3.7 min (1 face) to 20 min (15 faces) on 16 vCPUs (AMD EPYC), summing to 29 min.", "r²SCAN single point, 2 runs (81 atoms, cell with vacuum): 2.1 min (12 k-points) and 15 min (80 k-points) on 16 vCPUs (AMD EPYC).", "r²SCAN single point, 3 runs (27 atoms): from 28 s (36 k-points) to 40 s (48 k-points) on 4 vCPUs (AMD EPYC), summing to 98 s.", "r²SCAN single point, 28 runs: from 13 s (54 atoms, 6 k-points, cell with vacuum) to 2.8 min (81 atoms, 50 k-points, cell with vacuum) on 16 vCPUs, summing to 24 min.", "r²SCAN relaxation in a fixed cell, 13 runs (cell with vacuum): from 31 s (54 atoms, 9 k-points, 6 steps) to 4.2 min (81 atoms, 6 k-points, 10 steps) on 16 vCPUs, summing to 19 min.", "r²SCAN single point with band energies, 6 runs (cell with vacuum): from 1.7 min (81 atoms, 12 k-points, bands at 22 k-points) to 4.2 min (162 atoms, 6 k-points, bands at 14 k-points) on 16 vCPUs, summing to 16 min.", "r²SCAN single point with band energies, 2 runs (27 atoms, bands at 1 k-point): 15 s (15 k-points) and 21 s (30 k-points) on 4 vCPUs (AMD EPYC).", "HSE06 single point with band energies (27 atoms, 15 k-points, bands at 2 k-points): 28 s on 16 vCPUs (AMD EPYC).", "HSE06 single point, 5 runs (cell with vacuum): from 60 s (54 atoms, 6 k-points) to 3.5 min (108 atoms, 3 k-points) on 16 vCPUs, summing to 11 min.", "Together these used 31 vCPU-hours.", "These runs were for 7 cuts of its faces together."]}}